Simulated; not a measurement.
{"formula": "LaZrPd2", "space_group": "P4/mmm", "property": "relaxed structure and formation energy", "method": {"name": "r²SCAN", "program": "dft", "known_error": "On alloys and other crystals with few anions or none in our tests, it missed measured formation enthalpies by 0.05 eV per atom and volumes by 1.5% on average. Its competing phases and elements may have used any of our builds. Put on one zero, their energies agreed within 0.13 meV per atom in nine of ten, but about one magnetic run in fifty ended in another state."}, "notes": ["A learned potential took the relaxation's first steps, and DFT finished it. No distortion of lower symmetry was looked for, except any that an order of spins or orbitals brings, so the crystal may be unstable against one.", "The hull is built from a list of measured and predicted phases of these elements, in the same method. Most of those were relaxed by a learned potential and then loosely by DFT, which in a few left the potential's cell as it was.", "In our tests the cohesive energies of 22 transition metals missed by 0.4 eV per atom on average, and a compound carries its elements' errors in proportion.", "The states at the Fermi level are averaged over about 0.1 eV.", "Our list of phases has no other structure of this formula, so none was compared."], "values": {"formation_energy_eV_per_atom": -0.678, "energy_above_hull_meV_per_atom": 84, "cohesive_energy_eV_per_atom": 5.13, "band_gap_eV": 0.0, "states_at_fermi_level_per_eV_per_atom": 0.84, "unenhanced_sommerfeld_coefficient_mJ_per_K2_per_mol_of_atoms": 1.99, "density_g_per_cm3": 8.54, "volume_Å3_per_atom": 21.53, "magnetic_order": "none", "dimensions_of_bonding": 3, "is_polar": false, "nearest_neighbours_Å": {"Zr–Pd": 2.82, "La–Pd": 3.3}, "neighbours": {"La": "8 Pd at 3.30 Å, 4 La at 3.40 Å and 2 Zr at 3.74 Å", "Zr": "8 Pd at 2.82 Å, 4 Zr at 3.40 Å and 2 La at 3.74 Å", "Pd": "4 Zr at 2.82 Å, 5 Pd (1 at 2.95 and 4 at 3.40 Å) and 4 La at 3.30 Å"}, "lowest_mixture_of_other_formulas": [{"formula": "LaPd", "space_group": "Cmcm", "share_of_atoms": 0.5, "formation_energy_eV_per_atom": -0.844, "structure_is_from": "the Materials Project"}, {"formula": "ZrPd", "space_group": "Cmcm", "share_of_atoms": 0.5, "formation_energy_eV_per_atom": -0.68, "structure_is_from": "the Materials Project"}], "energy_above_that_mixture_meV_per_atom": 84}, "structure": {"cell": {"a": 3.395, "c": 7.471}, "sites": [["La", "1a", 0, 0, 0], ["Zr", "1b", 0, 0, 0.5], ["Pd", "2h", 0.5, 0.5, 0.3026]], "relaxed_in": "r²SCAN", "before_relaxation": {"source": "a calculated one from the Alexandria database", "space_group": "P4/mmm", "cell": {"a": 3.419, "c": 7.446}, "sites": [["La", "1a", 0, 0, 0], ["Zr", "1b", 0, 0, 0.5], ["Pd", "2h", 0.5, 0.5, 0.2987]]}}, "notes_on_the_results": {"notes": ["The formation energy is relative to double hcp La, ω-Zr (lower in r²SCAN than its usual form) and fcc Pd (ferromagnetic in r²SCAN, unlike the real metal; the moments lower that metal by about 10 meV per Pd atom).", "No lower state came from starting with parallel or opposed spins."]}, "run_times": {"relaxation_and_ground_state": ["The learned potential PET-MAD, first guess at the structure, which DFT may not use (4 atoms): 12 s on 4 vCPUs (Intel Xeon).", "r²SCAN single point, 17 runs: from 7 s (4 atoms, 384 k-points, light settings) to 19 s (8 atoms, 192 k-points, spin-polarised, light settings) on 4 vCPUs (AMD EPYC), summing to 3.1 min.", "r²SCAN relaxation (4 atoms, 432 k-points, 5 steps): 12 s on 4 vCPUs (AMD EPYC).", "r²SCAN relaxation (4 atoms, 2,352 k-points, 5 steps): 12 s on 16 vCPUs (AMD EPYC).", "r²SCAN single point with band energies (4 atoms, 512 k-points, bands at 228 k-points): 10 s on 4 vCPUs (AMD EPYC).", "Together these used 18 vCPU-minutes."]}}